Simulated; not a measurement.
{"formula": "SrUO2(SeO3)2", "space_group": "P-1", "property": "electric field gradients and quadrupole couplings", "method": {"name": "r²SCAN", "program": "dft", "known_error": "In our tests on 74 crystals, 83 quadrupole couplings of various elements lay typically 10% from the measured ones, and within 25% four times in five, though small ones can be far off."}, "notes": ["The gradients are for atoms at rest. Vzz is the tensor's principal value of largest size. A coupling is the size of eQVzz/h, for the isotope's tabulated quadrupole moment Q (Stone, IAEA, INDC(NDS)-0833, 2021). A site's number counts its element's sites in the structure's order. The gradients are calculated with harder PAW data than usual, which can change the gradients at elements other than U by about a tenth.", "Spin–orbit coupling is left out, which can move the gradients at and beside U. In our tests it moved some heavy elements' by next to nothing, and Bi's in Bi₂Se₃ by over half.", "The remaining notes are on the crystal's structure and ground state.", "Where empty 5f levels set the gap, that in r²SCAN can be far narrower than a hybrid functional's, and we haven't tested it against measurement.", "With spin–orbit coupling a gap in r²SCAN is usually too narrow, so it needn't be nearer the real one than the gap without."], "caution": "Some of these results are doubtful; see the notes after them.", "values": {"sites": {"Sr": {"Vzz_1e21_V_per_m2": -5.31, "asymmetry": 0.98, "isotope": "87Sr", "quadrupole_coupling_size_MHz": 39.2, "highest_NQR_line_MHz": 5.99}, "U": {"Vzz_1e21_V_per_m2": 86.5, "asymmetry": 0.23, "Vzz_axis": "towards a neighbouring O"}, "Se1": {"Vzz_1e21_V_per_m2": -34.6, "asymmetry": 0.2}, "Se2": {"Vzz_1e21_V_per_m2": -36.4, "asymmetry": 0.37}, "O1": {"Vzz_1e21_V_per_m2": 11.8, "asymmetry": 0.08, "isotope": "17O", "quadrupole_coupling_size_MHz": 7.29, "highest_NQR_line_MHz": 2.18}, "O2": {"Vzz_1e21_V_per_m2": -0.66, "asymmetry": 0.86, "isotope": "17O", "quadrupole_coupling_size_MHz": 0.409, "highest_NQR_line_MHz": 0.111}, "O3": {"Vzz_1e21_V_per_m2": 13.0, "asymmetry": 0.32, "isotope": "17O", "quadrupole_coupling_size_MHz": 8.02, "highest_NQR_line_MHz": 2.36}, "O4": {"Vzz_1e21_V_per_m2": 13.0, "asymmetry": 0.11, "isotope": "17O", "quadrupole_coupling_size_MHz": 8.07, "highest_NQR_line_MHz": 2.41}, "O5": {"Vzz_1e21_V_per_m2": 12.7, "asymmetry": 0.24, "isotope": "17O", "quadrupole_coupling_size_MHz": 7.87, "highest_NQR_line_MHz": 2.34}, "O6": {"Vzz_1e21_V_per_m2": 13.3, "asymmetry": 0.34, "isotope": "17O", "quadrupole_coupling_size_MHz": 8.24, "highest_NQR_line_MHz": 2.42}, "O7": {"Vzz_1e21_V_per_m2": 1.37, "asymmetry": 0.06, "isotope": "17O", "quadrupole_coupling_size_MHz": 0.85, "highest_NQR_line_MHz": 0.255}, "O8": {"Vzz_1e21_V_per_m2": 13.7, "asymmetry": 0.17, "isotope": "17O", "quadrupole_coupling_size_MHz": 8.45, "highest_NQR_line_MHz": 2.52}}}, "structure": {"cell": {"a": 5.713, "b": 6.804, "c": 11.316, "alpha": 104.49, "beta": 93.83, "gamma": 109.58}, "sites": [["Sr", "2i", 0.1671, 0.2511, 0.4385], ["U", "2i", 0.3326, 0.7382, 0.8361], ["Se", "2i", 0.1953, 0.1892, 0.8762], ["Se", "2i", 0.2282, 0.6945, 0.342], ["O", "2i", 0.0583, 0.5177, 0.6562], ["O", "2i", 0.0628, 0.6643, 0.909], ["O", "2i", 0.1818, 0.9814, 0.7514], ["O", "2i", 0.1784, 0.8961, 0.4434], ["O", "2i", 0.3814, 0.4143, 0.8426], ["O", "2i", 0.402, 0.1336, 0.9695], ["O", "2i", 0.4005, 0.1888, 0.2428], ["O", "2i", 0.422, 0.6246, 0.4257]], "relaxed_in": "r²SCAN", "starting_structure": "a measured one from the Crystallography Open Database"}, "ground_state": {"method": "r²SCAN", "program": "dft", "energy_above_hull_meV_per_atom": 0, "magnetic_order": "none"}, "notes_on_the_results": {"notes": ["Where the asymmetry is near 1, Vzz's sign and axis say little."]}, "run_times": {"this_property": ["r²SCAN single point with electric field gradients (24 atoms, 120 k-points, 800 eV cutoff): 67 s on 16 vCPUs (AMD EPYC)."]}}